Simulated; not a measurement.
{"formula": "C12H8Br2GeN2", "space_group": "C2/c", "property": "effective masses", "method": {"name": "r²SCAN+rVV10 without spin–orbit coupling or phonons, as the bare bands' conductivity masses, averaged over each edge's carriers at 300 K", "program": "The DFT code and BoltzTraP2 26.3.1"}, "notes": ["A carrier's mass is the harmonic mean over directions.", "The distance to the next band is the least at one k-point, among the states within 0.1 eV of the edge.", "Values are capped at 50 mₑ. A heavier mass is only rough, and the interpolation's noise can make it far too light.", "Coordinates of k are in the reciprocal axes of the conventional cell."], "caution": "The crystal's structure or ground state is in some doubt; see the notes after the results.", "structure": {"cell": {"a": 11.124, "b": 14.456, "c": 7.247, "beta": 89.95}, "sites": [["N", "8f", 0.0597, 0.1735, 0.4082], ["H", "8f", 0.0632, 0.4893, 0.3907], ["H", "8f", 0.135, 0.1019, 0.6256], ["H", "8f", 0.1519, 0.3984, 0.6597], ["H", "8f", 0.1891, 0.2438, 0.8002], ["Ge", "4e", 0, 0.0606, 0.25], ["C", "8f", 0.032, 0.2567, 0.3345], ["C", "8f", 0.033, 0.4252, 0.3289], ["C", "8f", 0.0645, 0.3408, 0.4184], ["C", "8f", 0.1142, 0.1699, 0.5712], ["C", "8f", 0.1235, 0.3356, 0.5897], ["C", "8f", 0.1456, 0.2503, 0.6671], ["Br", "8f", 0.2, 0.0771, 0.0279]], "relaxed_in": "r²SCAN+rVV10", "starting_structure": "a measured one from the Crystallography Open Database"}, "values": {"electron_mass_mₑ": 3.5, "electron_masses_by_direction_mₑ": {"at 5° from c": 1.6, "at 5° from the normal to the bc plane": 4.5, "along b": 42}, "electron_density_of_states_mass_mₑ": 6.2, "effective_density_of_conduction_states_at_300_K_per_cm3": 3.9e+20, "conduction_bottom_at": "zone-boundary point k = (0.5, 0.5, 0.5)", "distance_to_the_next_conduction_band_eV": 0.0, "hole_mass_mₑ": 6.2, "hole_masses_by_direction_mₑ": {"at 11° from [10−1]": 2.7, "at 13° from [101]": 9.2, "along b": "over 50"}, "hole_density_of_states_mass_mₑ": 8.7, "effective_density_of_valence_states_at_300_K_per_cm3": 6.5e+20, "valence_top_at": "zone-boundary point k = (0.5, 0.5, 0)", "distance_to_the_next_valence_band_eV": 0.05}, "ground_state": {"method": "r²SCAN+rVV10", "program": "dft", "energy_above_hull_meV_per_atom": 217, "magnetic_order": "none"}, "notes_on_the_results": {"notes": ["Holes, whose edge lies at the zone-boundary point k = (0.5, 0.5, 0): 2.67 mₑ at 11° from [10−1], 9.21 at 13° from [101] and 210 along b, with a harmonic mean of 6.16. Their density-of-states mass, with all bands and valleys, is 8.75 mₑ. At the edge's own wavevector, the next band lies 0.37 eV lower. Among the states within 0.1 eV of the edge, that vertical distance falls to about 0.05 eV.", "The remaining notes are on the crystal's structure and ground state.", "In our tests on crystals of molecules, so narrow a gap in r²SCAN+rVV10 was typically 25 to 40% narrower than HSE06's, which may itself be too narrow."], "on_the_method": {"known_error": "We have no test on crystals of molecules or on bands as narrow as its electrons' and holes', whose masses depend strongly on the functional, and whose real carriers often hop as small polarons."}}, "run_times": {"this_property": ["r²SCAN+rVV10 single point with band energies, 7 runs (50 atoms, 16 k-points): from 7 s (bands at 2 k-points) to 86 s (bands at 320 k-points) on 16 vCPUs, summing to 3.7 min.", "BoltzTraP2, band interpolation and Boltzmann transport (50 atoms, 5 bands, 577 irreducible k-points): 14 s on 4 vCPUs (AMD EPYC).", "Together these used 60 vCPU-minutes."]}}